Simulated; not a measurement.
{"formula": "VZn6", "space_group": "Fm-3m", "property": "magnetocrystalline anisotropy and orbital moments", "method": {"name": "r²SCAN with spin–orbit coupling, by second variation with a local stand-in for r²SCAN's exchange–correlation kernel in the spins' response", "program": "dft", "known_error": "We haven't tested its orbital moments against measurements."}, "notes": ["Orbital moments are means over a site's atoms, within atomic spheres, in second variation, and positive where parallel to the atom's spin.", "The finest k-mesh has 343 points, with 70 empty bands and a smearing of 0.1 eV.", "The remaining notes are on the crystal's structure and ground state.", "r²SCAN can give a metal moments that are too large, or that the real one lacks, and can choose the wrong order."], "structure": {"cell": {"a": 7.578}, "sites": [["V", "4a", 0, 0, 0], ["Zn", "24d", 0, 0.25, 0.25]], "relaxed_in": "r²SCAN", "starting_structure": "a calculated one, made by putting other elements into a structure from the Materials Project or the Crystallography Open Database and relaxing it with the learned potential PET-OMat"}, "values": {"anisotropy_constant_MJ_per_m3": null, "spin_magnetisation_T": 0.19, "orbital_moments_μB": {"spins along a": {"V": -0.027}}}, "ground_state": {"method": "r²SCAN", "program": "dft", "energy_above_hull_meV_per_atom": 44, "magnetic_order": "ferromagnetic"}, "notes_on_the_results": {"notes": ["Spin–orbit coupling is added to the collinear state by second variation. In r²SCAN the spin moments within atomic spheres are V 1.61 μB.", "The crystal and its order are cubic, so to second order in the coupling no direction is favoured. The fourth-order constant that is left isn't calculated. In a metal it is usually some hundredths of a MJ/m³, but can be much more where an atom has a large orbital moment."]}, "run_times": {"this_property": ["r²SCAN single point with force-theorem magnetic anisotropy (7 atoms, 7×7×7 k-mesh, spin-polarised): 21 s on 4 vCPUs (AMD EPYC)."]}}